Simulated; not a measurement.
{"formula": "LaYCu4", "space_group": "Immm", "property": "electric field gradients and quadrupole couplings", "method": {"name": "r²SCAN", "program": "dft", "known_error": "In our tests on 74 crystals, 83 quadrupole couplings of various elements lay typically 10% from the measured ones, and within 25% four times in five, though small ones can be far off."}, "notes": ["The gradients are for atoms at rest. Vzz is the tensor's principal value of largest size. A coupling is the size of eQVzz/h, for the isotope's tabulated quadrupole moment Q (Stone, IAEA, INDC(NDS)-0833, 2021)."], "caution": "Some of these results are doubtful; see the notes after them.", "structure": {"cell": {"a": 4.225, "b": 7.368, "c": 7.471}, "sites": [["La", "2a", 0, 0, 0], ["Y", "2c", 0.5, 0.5, 0], ["Cu", "8l", 0, 0.3337, 0.2423]], "relaxed_in": "r²SCAN", "starting_structure": "a calculated one from the Alexandria database"}, "values": {"sites": {"La": {"Vzz_1e21_V_per_m2": -2.04, "asymmetry": 0.05, "isotope": "139La", "quadrupole_coupling_size_MHz": 10.2, "highest_NQR_line_MHz": 2.18}, "Y": {"Vzz_1e21_V_per_m2": -1.17, "asymmetry": 0.43}, "Cu": {"Vzz_1e21_V_per_m2": 6.27, "asymmetry": 0.08, "Vzz_axis": "at 79° to its shortest bond (to Cu)", "isotope": "63Cu", "quadrupole_coupling_size_MHz": 33.4, "highest_NQR_line_MHz": 16.7}}}, "ground_state": {"method": "r²SCAN", "program": "dft", "energy_above_hull_meV_per_atom": 11, "magnetic_order": "none"}, "notes_on_the_results": {"notes": ["Among the atoms of Cu, Vzz lies along 2 different directions.", "By Löwdin's projections, Cu's d orbitals hold 9.73 electrons, and dxy + dx²−y² − (dxz + dyz)/2 − dz² is 0.00, with z along the axis of Vzz. These counts move charge from anions to cations, so they compare only between sites with like neighbours, and to about 0.03 electron. A positive imbalance makes Vzz more positive, but uneven p orbitals, which aren't counted, often outweigh it.", "At La and Y, a coarser mesh of k-points may change the gradient by up to a quarter, or by 0.04 × 10²¹ V/m² where it is small."]}, "run_times": {"this_property": ["r²SCAN single point with electric field gradients, 2 runs (6 atoms): 15 s (2,048 k-points) and 24 s (4,000 k-points) on 16 vCPUs (AMD EPYC).", "r²SCAN single point (6 atoms, 768 k-points): 33 s on 4 vCPUs (AMD EPYC).", "Together these used 13 vCPU-minutes."]}}